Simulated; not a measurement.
{"series": "Binding of HO₂⁻, to give Pb(II) with n × peroxide, at a net charge of +2 − n", "what_changes": "the number of ligands, n", "about": "These values are gathered from the members' own records, and the series may have further members that aren't given here. A pair of members is compared in the methods that have both. The methods disagree on it if two put it in opposite orders, each by more than any stated margin, and it's otherwise too close to tell if one is within that margin. Signs are counted likewise. A percentage is null where the mean size is within the margin. Agreement between methods doesn't show that they're right.", "quantities": [{"quantity": "log₁₀ K of binding, with 12 outer waters", "methods_and_checks": ["Single points in def2-TZVPD and SMD water, with any CCSD(T) in a local approximation (DLPNO) and near its basis limit, on B3LYP-D4's structures and vibrations of the lowest forms that a learned potential proposed, at 25 °C. Any CCSD(T) has ωB97M-V's outer waters. All methods share their arrangements, which scatter by about 6 kJ/mol a solute, so small differences between members may be chance. Against 553 binding constants that were measured, or follow from measured constants, ωB97M-V's values with 12 outer waters were 2.5 powers of ten off on average (50% of their mean size), with a mean error of +1.8. The other methods' average misses were: PBE0-D3(BJ) 3.3, r²SCAN-D4 2.9, CCSD(T) 2.5 (on 131). Between like-charged cases that differ only in the ion or the ligand, the 2741 changes were off by 67% of their measured mean size, and 92% of the 1754 of a power of ten or more had the right sign. Within one oxidation state, the 2708 changes were off by 67% of their measured mean size, and 92% of the 1736 of a power of ten or more had the right sign. The check of ωB97M-V, whose marks were 2 powers of ten, 50% and 85%, was missed."], "members": [{"member": "n = 1", "note": "[Pb(H₂O)₆]²⁺ + HO₂⁻ ⇌ [Pb(HO₂)(H₂O)₅]⁺ + H₂O.", "ωB97M-V": 4.5, "PBE0-D3(BJ)": 3.2, "r²SCAN-D4": 4.2}, {"member": "n = 2", "note": "[Pb(HO₂)(H₂O)₅]⁺ + HO₂⁻ ⇌ [Pb(HO₂)(H₂O₂)(OH)(H₂O)] + 3 H₂O.", "ωB97M-V": 1.3, "PBE0-D3(BJ)": 3.2, "r²SCAN-D4": 1.3}, {"member": "n = 3", "note": "[Pb(HO₂)(H₂O₂)(OH)(H₂O)] + HO₂⁻ ⇌ [Pb(HO₂)₃]⁻ + 2 H₂O.", "ωB97M-V": 2.1, "PBE0-D3(BJ)": 2.4, "r²SCAN-D4": 1.6}], "agreement": {"margin": 0.5, "all methods": {"on_each_member's_sign": {"agree": 3, "disagree": 0}, "on_each_pair's_order": {"agree": 1, "disagree": 1, "too_close_to_tell": 1}}, "PBE0-D3(BJ) against ωB97M-V": {"on_each_member's_sign": {"agree": 3, "disagree": 0}, "on_each_pair's_order": {"agree": 1, "disagree": 1, "too_close_to_tell": 1}, "mean_difference": 0.3, "mean_absolute_difference_as_percent_of_the_mean_size": 44.3, "mean_absolute_difference_in_changes_between_members_as_percent_of_their_mean_size": 100.0}, "r²SCAN-D4 against ωB97M-V": {"on_each_member's_sign": {"agree": 3, "disagree": 0}, "on_each_pair's_order": {"agree": 2, "disagree": 0, "too_close_to_tell": 1}, "mean_difference": -0.267, "mean_absolute_difference_as_percent_of_the_mean_size": 10.1, "mean_absolute_difference_in_changes_between_members_as_percent_of_their_mean_size": 15.6}}}, {"quantity": "log₁₀ K of binding, with no outer waters", "methods_and_checks": ["Single points in def2-TZVPD and SMD water, with any CCSD(T) in a local approximation (DLPNO) and near its basis limit, on B3LYP-D4's structures and vibrations of the lowest forms that a learned potential proposed, at 25 °C. Each species' form was chosen by ωB97M-V, allowing for outer waters, and so needn't be its lowest without them, or in another method. Against 553 binding constants that were measured, or follow from measured constants, ωB97M-V's values with no outer waters were 9.3 powers of ten off on average (185% of their mean size), with a mean error of +9.3. The other methods' average misses were: PBE0-D3(BJ) 10.0, r²SCAN-D4 10.1, LC-ωPBE-D3(BJ) 10.4, CCSD(T) 9.1 (on 188). Between like-charged cases that differ only in the ion or the ligand, the 2741 changes were off by 121% of their measured mean size, and 93% of the 1754 of a power of ten or more had the right sign. Within one oxidation state, the 2708 changes were off by 120% of their measured mean size, and 93% of the 1736 of a power of ten or more had the right sign. The check of ωB97M-V, whose marks were 2 powers of ten, 50% and 85%, was missed."], "members": [{"member": "n = 1", "note": "[Pb(H₂O)₆]²⁺ + HO₂⁻ ⇌ [Pb(HO₂)(H₂O)₄]⁺ + 2 H₂O.", "ωB97M-V": 11.7, "PBE0-D3(BJ)": 12.5, "r²SCAN-D4": 13.3, "LC-ωPBE-D3(BJ)": 11.9, "CCSD(T)": 13.8}, {"member": "n = 2", "note": "[Pb(HO₂)(H₂O)₄]⁺ + HO₂⁻ ⇌ [Pb(HO₂)(H₂O₂)(OH)] + 3 H₂O.", "ωB97M-V": 11.7, "PBE0-D3(BJ)": 12.8, "r²SCAN-D4": 12.3, "LC-ωPBE-D3(BJ)": 13.1, "CCSD(T)": 13.9}, {"member": "n = 3", "note": "[Pb(HO₂)(H₂O₂)(OH)] + HO₂⁻ ⇌ [Pb(HO₂)₃]⁻ + H₂O.", "ωB97M-V": 10.0, "PBE0-D3(BJ)": 10.9, "r²SCAN-D4": 12.8, "LC-ωPBE-D3(BJ)": 9.8, "CCSD(T)": 12.0}], "agreement": {"margin": 0.5, "all methods": {"on_each_member's_sign": {"agree": 3, "disagree": 0}, "on_each_pair's_order": {"agree": 0, "disagree": 1, "too_close_to_tell": 2}}, "PBE0-D3(BJ) against ωB97M-V": {"on_each_member's_sign": {"agree": 3, "disagree": 0}, "on_each_pair's_order": {"agree": 2, "disagree": 0, "too_close_to_tell": 1}, "mean_difference": 0.933, "mean_absolute_difference_as_percent_of_the_mean_size": 8.4, "mean_absolute_difference_in_changes_between_members_as_percent_of_their_mean_size": 17.6}, "r²SCAN-D4 against ωB97M-V": {"on_each_member's_sign": {"agree": 3, "disagree": 0}, "on_each_pair's_order": {"agree": 0, "disagree": 0, "too_close_to_tell": 3}, "mean_difference": 1.67, "mean_absolute_difference_as_percent_of_the_mean_size": 15.0, "mean_absolute_difference_in_changes_between_members_as_percent_of_their_mean_size": 129.4}, "LC-ωPBE-D3(BJ) against ωB97M-V": {"on_each_member's_sign": {"agree": 3, "disagree": 0}, "on_each_pair's_order": {"agree": 2, "disagree": 0, "too_close_to_tell": 1}, "mean_difference": 0.467, "mean_absolute_difference_as_percent_of_the_mean_size": 5.4, "mean_absolute_difference_in_changes_between_members_as_percent_of_their_mean_size": 94.1}, "CCSD(T) against ωB97M-V": {"on_each_member's_sign": {"agree": 3, "disagree": 0}, "on_each_pair's_order": {"agree": 2, "disagree": 0, "too_close_to_tell": 1}, "mean_difference": 2.1, "mean_absolute_difference_as_percent_of_the_mean_size": 18.9, "mean_absolute_difference_in_changes_between_members_as_percent_of_their_mean_size": 11.8}}}, {"quantity": "the product's shortest bond from the centre to that ligand, in Å", "methods_and_checks": ["B3LYP-D4 in C-PCM water, with no outer waters. Each species' form was chosen by ωB97M-V, allowing for outer waters, and so needn't be its lowest without them, or in another method."], "members": [{"member": "n = 1", "note": "In [Pb(HO₂)(H₂O)₄]⁺.", "B3LYP-D4": 2.306}, {"member": "n = 2", "note": "In [Pb(HO₂)(H₂O₂)(OH)].", "B3LYP-D4": 2.268}, {"member": "n = 3", "note": "In [Pb(HO₂)₃]⁻.", "B3LYP-D4": 2.352}]}]}